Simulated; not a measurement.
{"formula": "CsErZnTe3", "space_group": "Cmcm", "property": "effective masses", "method": {"name": "r²SCAN+rVV10 without spin–orbit coupling or phonons, as the bare bands' conductivity masses, averaged over each edge's carriers at 300 K", "program": "Our DFT code and BoltzTraP2 26.3.1", "known_error": "We have no test with 4f electrons in the core, and in our tests against HSE06 with spin–orbit coupling, r²SCAN's mean masses were 8% off for the electrons of 12 semiconductors and 13% off for the holes of nine, which were mostly too light."}, "notes": ["A carrier's mass is the harmonic mean over directions.", "The distance to the next band is the least at one k-point, among the states within 0.1 eV of the edge.", "Spin–orbit coupling on its heavy atoms can change the masses markedly.", "Real 4f levels, which are left out, can lie within the gap, and then take the place of a band edge.", "The remaining notes are on the crystal's structure and ground state.", "Er is calculated as trivalent, with its 4f electrons held in the core, so their moment and levels are left out. Its PAW file is pslibrary's, regenerated with an added f projector that was set by agreement with VASP.", "The gap in r²SCAN+rVV10 is typically 20 to 30% too narrow, by our tests.", "With spin–orbit coupling a gap in r²SCAN+rVV10 is usually too narrow, so it needn't be nearer the real one than the gap without.", "The ground state's values with spin–orbit coupling are our DFT code's without it, plus the changes that VASP finds in r²SCAN, since our DFT code can't add it with our PAW files that hold 4f electrons in the core."], "caution": "The crystal's structure or ground state is in some doubt; see the notes after the results.", "structure": {"cell": {"a": 4.353, "b": 16.746, "c": 11.537}, "sites": [["Cs", "4c", 0, 0.2552, 0.25], ["Er", "4a", 0, 0, 0], ["Zn", "4c", 0, 0.5402, 0.25], ["Te", "4c", 0, 0.942, 0.25], ["Te", "8f", 0, 0.3779, 0.5555]], "relaxed_in": "r²SCAN+rVV10", "starting_structure": "a measured one from the Crystallography Open Database"}, "values": {"electron_mass_mₑ": 0.5, "electron_masses_by_direction_mₑ": {"along a": 0.2, "along c": 1.1, "along b": 7.0}, "electron_density_of_states_mass_mₑ": 1.2, "effective_density_of_conduction_states_at_300_K_per_cm3": 3.4e+19, "conduction_bottom_at": "Γ", "distance_to_the_next_conduction_band_eV": 0.26, "hole_mass_mₑ": 0.44, "hole_masses_by_direction_mₑ": {"along a": 0.18, "along c": 1.2, "along b": 2.5}, "hole_density_of_states_mass_mₑ": 0.73, "effective_density_of_valence_states_at_300_K_per_cm3": 1.6e+19, "valence_top_at": "Γ", "distance_to_the_next_valence_band_eV": 0.11}, "ground_state": {"method": "r²SCAN+rVV10", "program": "our DFT code", "energy_above_hull_meV_per_atom": 0, "magnetic_order_without_4f_moments": "none"}, "notes_on_the_results": {"notes": ["The remaining notes are on the crystal's structure and ground state.", "The ground state's band edges weren't searched for again with spin–orbit coupling, so its gap with that may be too wide."]}, "run_times": {"this_property": ["Our DFT code, r²SCAN+rVV10 single point with band energies, 6 runs (12 atoms, 24 k-points): from 10 s (bands at 34 k-points) to 26 s (bands at 320 k-points) on 16 vCPUs (AMD EPYC), summing to 1.7 min.", "BoltzTraP2, band interpolation and Boltzmann transport (12 atoms, 6 bands, 633 irreducible k-points): 11 s on 4 vCPUs (Intel Xeon).", "Together these used 27 vCPU-minutes."]}}